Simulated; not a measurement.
{"formula": "In2O3", "space_group": "Ia-3", "property": "a dopant's or impurity's charge states, levels and formation energy", "of": {"defect": "interstitial Pd"}, "series": ["Guests between the atoms in In2O3 (Ia-3)", "Pd between the atoms in different crystals"], "results": {"r²SCAN": {"method": {"name": "r²SCAN supercell at one k-point, searched from several starting structures in PBEsol, corrected for its size, and set against HSE06's band edges, with the energies of the states that are stable or nearly so from a larger supercell of 160 atoms", "program": "VASP 6.6.1 for the supercells and the alignment of the band edges, and our DFT code for the host's permittivities, gap in HSE06 and competing phases, with our own scripts for the search, the relaxations and the size correction", "known_error": "As it's run here, against 10 measured levels of interstitials (all in Si or Ge), this method was 0.08 eV off on average, or 7% of the gap (18% at worst), where guessing mid-gap is 27% off. Any that it didn't find in the gap (2) count as at its edge. That passed our mark. As it's run here, against 33 measured levels of 4d and 5d metals on a site (21 in Si or Ge), this method was 0.18 eV off on average, or 14% of the gap (35% at worst), and mostly too high, where guessing mid-gap is 26% off. Any that it didn't find in the gap (5) count as at its edge. That passed our mark. The tests of the method as it's run here weren't blind: the calculation, and our rules for which values count, were refined after results on those cases had been seen, though nothing was fitted to them. Formation energies were checked only for 8 interstitial 3d metals in Si, and were 0.43 eV (16%) from measured ones on average, and mostly too low.", "formation_energies": "They are VASP's, all lowered by 0.13 eV, which is our DFT code's difference from it on single points at a charge of +2, each with its own elements. That is because VASP's PAW files here are lighter."}, "values": {"host_band_gap_in_HSE06_eV": 2.6, "stable_charges": [4, 3, 2, 1, 0], "further_charges_may_be_stable": true, "transition_levels": [{"charges": "+4/+3", "above_valence_band_eV": 0.67, "below_conduction_band_eV": 1.93}, {"charges": "+3/+2", "above_valence_band_eV": 0.99, "below_conduction_band_eV": 1.61}, {"charges": "+2/+1", "above_valence_band_eV": 2.01, "below_conduction_band_eV": 0.59}, {"charges": "+1/0", "above_valence_band_eV": 2.54, "below_conduction_band_eV": 0.07}], "formation_energy_with_fermi_level_at_valence_band_top_eV": {"+4": -2.34, "+3": -1.66, "+2": -0.67, "+1": 1.34, "0": 3.88}, "formation_energy_with_fermi_level_in_mid_gap_eV": 1.94, "growth_for_these_energies": {"favours_the_defect": "most", "chemical_potentials_from_elements_at_0_K_eV": {"Pd": 0.0}, "in_equilibrium_with": ["elemental Pd"]}, "unpaired_electrons": {"+4": 0, "+3": 1, "+2": 2, "+1": 1, "0": 0}, "capture_of_a_carrier": {"charge_before": 3, "captures": "electron", "zero_phonon_line_eV": 1.61, "relaxation_energy_eV": 1.08, "mean_phonon_energy_meV": 56, "huang_rhys_factor": 19.2, "classical_barrier_to_nonradiative_capture_eV": 0.06, "emission_peak_if_radiative_eV": null, "emission_width_at_300_K_eV": null}}, "bader_charges": {"method": "Bader's partition of r²SCAN's density in our DFT code, on VASP's structures and spins, in units of e. They are usually much smaller than formal charges.", "by_the_cell's_charge": {"+4": {"guest": 1.27, "nearest_neighbours": [{"element": "O", "count": 6, "mean_charge": -1.13, "in_the_perfect_crystal": -1.3}]}, "+3": {"guest": 1.02, "nearest_neighbours": [{"element": "O", "count": 6, "mean_charge": -1.18, "in_the_perfect_crystal": -1.3}]}, "+2": {"guest": 0.81, "nearest_neighbours": [{"element": "In", "count": 4, "mean_charge": 1.92, "in_the_perfect_crystal": 1.96}, {"element": "O", "count": 6, "mean_charge": -1.23, "in_the_perfect_crystal": -1.3}]}, "+1": {"guest": 0.46, "nearest_neighbours": [{"element": "In", "count": 4, "mean_charge": 1.9, "in_the_perfect_crystal": 1.96}, {"element": "O", "count": 6, "mean_charge": -1.25, "in_the_perfect_crystal": -1.3}]}, "0": {"guest": 0.14, "nearest_neighbours": [{"element": "In", "count": 1, "mean_charge": 1.68, "in_the_perfect_crystal": 1.96}, {"element": "O", "count": 3, "mean_charge": -1.24, "in_the_perfect_crystal": -1.3}]}}}, "second_code": {"method": "Our DFT code repeated the stable states in r²SCAN as single points on VASP's structures and spins, with its own PAW files and its own energies of the elements. It then searched each for a lower electronic state, with the spin free and the atoms held. The structures, the band edges, any change in a larger supercell and any hydrogen-like estimate are taken from the first calculation, so those aren't checked.", "levels_above_valence_band": {"(+4/+3)": {"VASP_eV": 0.67, "dft_eV": 0.71, "difference_as_percent_of_the_gap": 1.7}, "(+3/+2)": {"VASP_eV": 0.99, "dft_eV": 1.01, "difference_as_percent_of_the_gap": 0.6}, "(+2/+1)": {"VASP_eV": 2.01, "dft_eV": 2.01, "difference_as_percent_of_the_gap": -0.1}, "(+1/0)": {"VASP_eV": 2.54, "dft_eV": 2.54, "difference_as_percent_of_the_gap": 0.2}}, "formation_energy_from_the_elements_in_mid_gap": {"VASP_eV": 2.06, "dft_eV": 1.94, "difference_as_percent": -6.2}, "search_by_charge": {"+4": "It found no state more than 0.05 eV lower.", "+3": "It found no state more than 0.05 eV lower.", "+2": "It found no state more than 0.05 eV lower.", "+1": "It found no state more than 0.05 eV lower.", "0": "It found no state more than 0.05 eV lower."}}, "g0w0": {"method": "Our DFT code ran G₀W₀ from r²SCAN, without spin–orbit coupling, on the host's own cell, with a k-mesh of 2×2×2, and on the defect's closed shells, with the supercell's 80 sites and one k-point. A closed shell's quasiparticle gives the level with the atoms held, and our own code corrects that for the cell's size, taking its charge as a point. VASP's energy of the relaxation that follows is added where an electron leaves, and subtracted where one arrives. A level that takes several electrons at once is the mean of its steps. These levels weren't converged in the cell's size or checked against measurements, and a d or f level can depend strongly on the functional from which G₀W₀ starts.", "host's_gap_eV": 2.88, "levels": {"(+4/+3)": {"r²SCAN's_level_as_percent_of_HSE06's_gap": 26, "G₀W₀'s_level_above_its_valence_band_eV": 0.54, "as_percent_of_its_gap": 19, "steps": [{"from_charge": 4, "to_charge": 3, "G₀W₀'s_level_with_the_atoms_held_eV": 1.41, "r²SCAN's_relaxation_energy_eV": 1.08, "change_in_a_larger_supercell_eV": 0.21}]}, "(+1/0)": {"r²SCAN's_level_as_percent_of_HSE06's_gap": 97, "G₀W₀'s_level_above_its_valence_band_eV": 2.83, "as_percent_of_its_gap": 98, "steps": [{"from_charge": 0, "to_charge": 1, "G₀W₀'s_level_with_the_atoms_held_eV": 1.96, "r²SCAN's_relaxation_energy_eV": 0.85, "change_in_a_larger_supercell_eV": 0.03}]}}}}, "HSE06": {"method": {"name": "HSE06 supercell at one k-point, with the atoms relaxed from where r²SCAN left them after a search in PBEsol, and corrected for its size, with r²SCAN's changes of energy in a larger supercell of 160 atoms", "program": "Our DFT code, after the semilocal runs in VASP 6.6.1, with our own scripts for the search, the relaxations and the size correction", "known_error": "As it's run here, against 9 measured levels of interstitials (all in Si or Ge), this method was 0.13 eV off on average, or 12% of the gap (28% at worst), where guessing mid-gap is 26% off. Any that it didn't find in the gap (2) count as at its edge. That missed our pass mark, since it lacked over a fifth of the levels. It gave no value for 1 more. As it's run here, against 33 measured levels of 4d and 5d metals on a site (21 in Si or Ge), this method was 0.12 eV off on average, or 10% of the gap (32% at worst), and mostly too high, where guessing mid-gap is 26% off. Any that it didn't find in the gap (6) count as at its edge. That passed our mark. The tests of the method as it's run here weren't blind: the calculation, and our rules for which values count, were refined after results on those cases had been seen, though nothing was fitted to them."}, "values": {"host_band_gap_eV": 2.61, "stable_charges": [4, 3, 2, 1, 0], "further_charges_may_be_stable": true, "transition_levels": [{"charges": "+4/+3", "above_valence_band_eV": 0.57, "below_conduction_band_eV": 2.03}, {"charges": "+3/+2", "above_valence_band_eV": 0.85, "below_conduction_band_eV": 1.75}, {"charges": "+2/+1", "above_valence_band_eV": 1.79, "below_conduction_band_eV": 0.82}, {"charges": "+1/0", "above_valence_band_eV": 2.53, "below_conduction_band_eV": 0.08}], "capture_of_a_carrier": {"charge_before": 3, "captures": "electron", "zero_phonon_line_eV": 1.75, "relaxation_energy_eV": 1.23, "mean_phonon_energy_meV": 60, "huang_rhys_factor": 20.4, "classical_barrier_to_nonradiative_capture_eV": 0.06, "emission_peak_if_radiative_eV": null, "emission_width_at_300_K_eV": null}}}, "DD-RSH-CAM": {"method": {"name": "DD-RSH-CAM supercell at one k-point, with the atoms relaxed from where r²SCAN left them after a search in PBEsol, and corrected for its size, with r²SCAN's changes of energy in a larger supercell of 160 atoms", "program": "Our DFT code, after the semilocal runs in VASP 6.6.1, with our own scripts for the search, the relaxations and the size correction", "known_error": "As it's run here, against 9 measured levels of interstitials (all in Si or Ge), this method was 0.23 eV off on average, or 20% of the gap (54% at worst), and mostly too high, where guessing mid-gap is 26% off. Any that it didn't find in the gap (2) count as at its edge. That missed our pass mark, since it lacked over a fifth of the levels. It gave no value for 1 more. As it's run here, against 31 measured levels of 4d and 5d metals on a site (21 in Si or Ge), this method was 0.17 eV off on average, or 13% of the gap (32% at worst), and mostly too high, where guessing mid-gap is 25% off. Any that it didn't find in the gap (6) count as at its edge. That passed our mark. It gave no value for 2 more. The tests of the method as it's run here weren't blind: the calculation, and our rules for which values count, were refined after results on those cases had been seen, though nothing was fitted to them."}, "values": {"host_band_gap_eV": 3.68, "stable_charges": [4, 3, 2, 1, 0], "further_charges_may_be_stable": true, "transition_levels": [{"charges": "+4/+3", "above_valence_band_eV": 1.19, "below_conduction_band_eV": 2.48}, {"charges": "+3/+2", "above_valence_band_eV": 1.33, "below_conduction_band_eV": 2.34}, {"charges": "+2/+1", "above_valence_band_eV": 2.62, "below_conduction_band_eV": 1.06}, {"charges": "+1/0", "above_valence_band_eV": 3.57, "below_conduction_band_eV": 0.1}], "capture_of_a_carrier": {"charge_before": 3, "captures": "electron", "zero_phonon_line_eV": 2.34, "relaxation_energy_eV": 1.42, "mean_phonon_energy_meV": 63, "huang_rhys_factor": 22.5, "classical_barrier_to_nonradiative_capture_eV": 0.15, "emission_peak_if_radiative_eV": 0.92, "emission_width_at_300_K_eV": 0.77}}}}, "formation_energy_from_the_elements_in_mid_gap": {"about": "The guest comes from its element at 0 K, and any atom that it replaces returns to its own, so no compound limits their chemical potentials. The Fermi level is in the middle of HSE06's gap, and each method has its own lowest charge there. The elements have r²SCAN's structures and magnetic orders in each method, but for weak moments and moves worth under 0.05 eV, and any change that r²SCAN found in a larger supercell is added in each. Unless it's noted otherwise, the r²SCAN and rev-vdW-DF2 values are VASP's, shifted by our DFT code's difference from it on single points in r²SCAN. The HSE06 value comes from the same code and supercells as its levels, with no dispersion forces. The rev-vdW-DF2 value comes from single points in VASP on r²SCAN's structures and spins, at each charge within 0.5 eV of the lowest in r²SCAN. HSE06's and rev-vdW-DF2's formation energies haven't been checked against measurements. HSE06's value rests on elemental Pd, and a hybrid is poorly suited to a metal with partly filled d bands.", "r²SCAN": {"program": "VASP, shifted towards our DFT code", "charge": 2, "energy_eV": 1.94}, "HSE06": {"program": "our DFT code", "charge": 2, "energy_eV": 1.99, "by_charge_with_fermi_level_at_valence_band_top_eV": {"+4": -2.04, "+3": -1.47, "+2": -0.61, "+1": 1.17, "0": 3.7}}, "rev-vdW-DF2": {"program": "VASP, shifted towards our DFT code", "charge": 2, "energy_eV": 2.18}, "agreement": {"on_the_sign": "they agree", "spread_eV": 0.24, "spread_as_percent_of_the_mean_size": 12}}, "explaining_quantities": {"about": "These are for the first supercell, and the charges that came out stable, except those whose energy is only an estimate. Each functional relaxes from the last one's structure, and stops once it's predicted to gain under 8 meV more (16 in r²SCAN, after its first step), so distances may be a few hundredths of an Å off its own minimum, or still the last one's. One k-point can split bonds that should be equal, by as much as 6% for a soft centre in a narrow gap, and so a splitting of that size doesn't show a real distortion. A guest's move off its site may be false too. Orbitals are Kohn–Sham ones at the supercell's one k-point, which misses the band edges, and count from that functional's own valence-band top with no correction for the cell's charge, so they aren't transition levels. The nearest atoms needn't all be bonded.", "host_band_edges_on_r²SCAN's_structure_with_the_mean_potentials_aligned": {"r²SCAN": {"valence_band_top_eV": 0.0, "conduction_band_bottom_eV": 1.66}, "HSE06": {"valence_band_top_eV": -0.75, "conduction_band_bottom_eV": 1.85}}, "host_static_permittivity_in_r²SCAN_principal_values": [10.5, 10.5, 10.5], "r²SCAN": {"moments_and_shares": "within VASP's atomic spheres", "by_charge": {"+4": {"nearest_atoms_Å": {"O": [2.05, 2.05, 2.06, 2.12, 2.13, 2.13]}, "largest_move_of_a_host_atom_Å": 0.59, "the_cell's_moment_μB": 0, "highest_filled_orbital": {"eV": -0.19, "percent_on_the_guest": 0}, "lowest_empty_orbital": {"eV": 1.23, "percent_on_the_guest": 48}}, "+3": {"nearest_atoms_Å": {"O": [2.06, 2.1, 2.16, 2.16, 2.23, 2.41]}, "largest_move_of_a_host_atom_Å": 0.51, "the_cell's_moment_μB": 1, "highest_filled_orbital": {"eV": 0.41, "percent_on_the_guest": 42}, "lowest_empty_orbital": {"eV": 1.28, "percent_on_the_guest": 49}}, "+2": {"nearest_atoms_Å": {"O": [2.22, 2.22, 2.23, 2.33, 2.33, 2.34], "In": [2.63, 2.66, 2.66, 2.66]}, "largest_move_of_a_host_atom_Å": 0.44, "the_cell's_moment_μB": 2, "moment_on_the_guest_μB": 1.16, "highest_filled_orbital": {"percent_on_the_guest": 42}, "lowest_empty_orbital": {"eV": 1.99, "percent_on_the_guest": 62}}, "+1": {"nearest_atoms_Å": {"O": [2.22, 2.28, 2.32, 2.41, 2.42, 2.56], "In": [2.55, 2.57, 2.59, 2.67]}, "largest_move_of_a_host_atom_Å": 0.33, "the_cell's_moment_μB": 1, "moment_on_the_guest_μB": 0.69, "highest_filled_orbital": {"eV": 1.69, "percent_on_the_guest": 64}, "lowest_empty_orbital": {"eV": 2.48, "percent_on_the_guest": 3}}, "0": {"nearest_atoms_Å": {"O": [2.04, 2.08, 2.32], "In": [2.43]}, "largest_move_of_a_host_atom_Å": 0.61, "the_cell's_moment_μB": 0, "highest_filled_orbital": {"eV": 1.53, "percent_on_the_guest": 48}, "lowest_empty_orbital": {"eV": 2.69, "percent_on_the_guest": 11}}}}, "HSE06": {"moments_and_shares": "Hirshfeld's and Voronoi's, in our DFT code", "by_charge": {"+4": {"nearest_atoms_Å": {"O": [2.01, 2.01, 2.02, 2.08, 2.09, 2.09]}, "largest_move_of_a_host_atom_Å": 0.58, "the_cell's_moment_μB": 0, "highest_filled_orbital": {"eV": -0.19, "percent_on_the_guest": 0}, "lowest_empty_orbital": {"eV": 2.66, "percent_on_the_guest": 42}}, "+3": {"nearest_atoms_Å": {"O": [2.03, 2.07, 2.13, 2.13, 2.22, 2.41]}, "largest_move_of_a_host_atom_Å": 0.52, "the_cell's_moment_μB": 1, "highest_filled_orbital": {"eV": 0.31, "percent_on_the_guest": 30}, "lowest_empty_orbital": {"eV": 2.64, "percent_on_the_guest": 45}}, "+2": {"nearest_atoms_Å": {"O": [2.21, 2.21, 2.21, 2.33, 2.33, 2.33], "In": [2.62, 2.65, 2.65, 2.66]}, "largest_move_of_a_host_atom_Å": 0.44, "the_cell's_moment_μB": 2, "moment_on_the_guest_μB": 1.2, "highest_filled_orbital": {"eV": 0.33, "percent_on_the_guest": 30}, "lowest_empty_orbital": {"eV": 3.14, "percent_on_the_guest": 57}}, "+1": {"nearest_atoms_Å": {"O": [2.22, 2.28, 2.32, 2.41, 2.42, 2.55], "In": [2.55, 2.56, 2.59, 2.67]}, "largest_move_of_a_host_atom_Å": 0.33, "the_cell's_moment_μB": 1, "moment_on_the_guest_μB": 0.71, "highest_filled_orbital": {"eV": 1.41, "percent_on_the_guest": 52}, "lowest_empty_orbital": {"eV": 3.41, "percent_on_the_guest": 2}}, "0": {"nearest_atoms_Å": {"O": [2.04, 2.08, 2.33], "In": [2.4]}, "largest_move_of_a_host_atom_Å": 0.57, "the_cell's_moment_μB": 0, "highest_filled_orbital": {"eV": 1.75, "percent_on_the_guest": 43}, "lowest_empty_orbital": {"eV": 3.63, "percent_on_the_guest": 5}}}}, "DD-RSH-CAM": {"moments_and_shares": "Hirshfeld's and Voronoi's, in our DFT code", "by_charge": {"+4": {"nearest_atoms_Å": {"O": [1.99, 1.99, 1.99, 2.06, 2.06, 2.06]}, "largest_move_of_a_host_atom_Å": 0.55, "the_cell's_moment_μB": 0, "highest_filled_orbital": {"eV": -0.2, "percent_on_the_guest": 0}, "lowest_empty_orbital": {"eV": 4.24, "percent_on_the_guest": 41}}, "+3": {"nearest_atoms_Å": {"O": [2.01, 2.04, 2.11, 2.11, 2.21, 2.41]}, "largest_move_of_a_host_atom_Å": 0.51, "the_cell's_moment_μB": 1, "moment_on_the_guest_μB": 0.6, "highest_filled_orbital": {"eV": 0.18, "percent_on_the_guest": 24}, "lowest_empty_orbital": {"eV": 4.09, "percent_on_the_guest": 44}}, "+2": {"nearest_atoms_Å": {"O": [2.2, 2.2, 2.21, 2.32, 2.32, 2.33], "In": [2.63, 2.66, 2.66, 2.66]}, "largest_move_of_a_host_atom_Å": 0.44, "the_cell's_moment_μB": 2, "moment_on_the_guest_μB": 1.31, "highest_filled_orbital": {"eV": 0.11, "percent_on_the_guest": 20}, "lowest_empty_orbital": {"eV": 4.43, "percent_on_the_guest": 2}}, "+1": {"nearest_atoms_Å": {"O": [2.22, 2.28, 2.32, 2.41, 2.42, 2.54], "In": [2.55, 2.56, 2.6, 2.66]}, "largest_move_of_a_host_atom_Å": 0.33, "the_cell's_moment_μB": 1, "moment_on_the_guest_μB": 0.77, "highest_filled_orbital": {"eV": 1.37, "percent_on_the_guest": 48}, "lowest_empty_orbital": {"eV": 4.51, "percent_on_the_guest": 2}}, "0": {"nearest_atoms_Å": {"O": [2.04, 2.07, 2.34], "In": [2.4]}, "largest_move_of_a_host_atom_Å": 0.57, "the_cell's_moment_μB": 0, "highest_filled_orbital": {"eV": 2.07, "percent_on_the_guest": 45}, "lowest_empty_orbital": {"eV": 4.74, "percent_on_the_guest": 5}}}}}, "structure": {"host": {"relaxed_in": "r²SCAN", "relaxed_by": "our DFT code", "cell": {"a": 10.157}, "sites": [["In", "8a", 0, 0, 0], ["In", "24d", 0.2839, 0, 0.25], ["O", "48e", 0.0954, 0.1401, 0.6322]], "starting_structure": "a measured one from the Crystallography Open Database"}, "defect_in_r²SCAN": {"supercell_vectors_Å": [[0.0, 0.0, -10.157], [0.0, 10.157, 0.0], [10.157, 0.0, 0.0]], "the_16_nearest_atoms_from_the_guest_by_charge_Å": {"+4": [["O", 0.09, -2.04, 0.07], ["O", 0.08, 0.1, -2.04], ["O", -2.05, 0.09, 0.1], ["O", 2.11, 0.07, -0.23], ["O", -0.24, 2.12, 0.06], ["O", 0.06, -0.24, 2.12], ["In", 1.8, -1.41, 1.47], ["In", -1.57, -1.58, -1.58], ["In", 1.47, 1.8, -1.42], ["In", -1.42, 1.47, 1.81], ["O", -2.65, -0.23, -2.7], ["O", -2.7, -2.66, -0.23], ["O", 0.17, 2.49, 2.86], ["O", 2.5, 2.85, 0.16], ["O", 2.86, 0.16, 2.5], ["O", -0.22, -2.71, -2.66]], "+3": [["O", -2.06, 0.07, 0.11], ["O", 0.09, -2.1, 0.13], ["O", 2.15, 0.04, -0.23], ["O", -0.25, 2.15, 0.08], ["O", 0.15, 0.07, -2.23], ["O", 0.1, -0.31, 2.38], ["In", -1.52, -1.56, -1.55], ["In", -1.36, 1.38, 1.85], ["In", 1.45, 1.75, -1.43], ["In", 1.76, -1.42, 1.5], ["O", 2.49, 2.82, 0.15], ["O", -2.65, -0.26, -2.69], ["O", 0.18, 2.48, 2.87], ["O", -2.7, -2.67, -0.24], ["O", -0.23, -2.76, -2.62], ["O", 2.88, 0.13, 2.5]], "+2": [["O", -2.22, 0.14, 0.08], ["O", 0.14, 0.07, -2.22], ["O", 0.08, -2.22, 0.13], ["O", -0.3, 2.31, 0.07], ["O", 0.07, -0.3, 2.31], ["O", 2.32, 0.07, -0.3], ["In", -1.51, -1.52, -1.52], ["In", -1.41, 1.41, 1.76], ["In", 1.76, -1.41, 1.41], ["In", 1.42, 1.75, -1.41], ["O", 0.14, 2.47, 2.85], ["O", 2.48, 2.85, 0.14], ["O", 2.86, 0.14, 2.47], ["O", -2.65, -0.27, -2.73], ["O", -2.73, -2.65, -0.27], ["O", -0.26, -2.74, -2.65]], "+1": [["O", -2.22, 0.06, 0.09], ["O", -0.28, 2.26, 0.08], ["O", 0.11, -2.31, 0.14], ["O", 2.39, -0.03, -0.31], ["O", 0.26, -0.02, -2.4], ["In", -1.31, 1.23, 1.81], ["O", 0.15, -0.48, 2.51], ["In", -1.38, -1.55, -1.5], ["In", 1.44, 1.6, -1.44], ["In", 1.74, -1.47, 1.39], ["O", 2.51, 2.74, 0.11], ["O", 0.2, 2.37, 2.86], ["O", -2.6, -0.38, -2.73], ["O", 2.91, 0.04, 2.46], ["O", -2.67, -2.73, -0.3], ["In", -1.2, 1.18, -3.5]], "0": [["O", 1.1, 1.72, -0.01], ["O", -1.64, -1.26, 0.26], ["O", 0.97, -0.44, -2.07], ["In", -0.71, 0.74, 2.2], ["In", -0.49, -2.2, -1.3], ["In", 2.59, 0.51, -0.91], ["In", -2.64, 0.46, -0.84], ["O", -1.95, 1.9, 0.76], ["O", 0.93, -0.8, 2.76], ["In", -0.5, 3.09, -0.52], ["O", -1.44, 1.94, -2.06], ["O", -1.86, -0.87, -2.47], ["O", 0.5, -3.19, 0.33], ["O", 3.21, -0.82, 0.73], ["In", -0.45, 0.51, -3.4], ["In", 2.01, -2.31, 1.67]]}}}, "notes": {"on all the methods": ["Charges from +4 to 0 were calculated, in a supercell of 80 atoms whose images lie 10.2 Å apart. There, at one mean-value k-point, away from Γ, VASP relaxed 86 defect structures with PBEsol, and then, with r²SCAN, the best at each charge that the defect held. A relaxation stops, often at its first step in the second functional, once it is predicted to gain under 4 meV more in the first or 8 meV in the second (16 after its first step), and that gain is counted. One that runs out of steps may have up to 50 meV left. The size correction (after Kumagai and Oba) uses a static permittivity of 10.5. Of the structures in PBEsol, 60 began from random places, at charges of +4, +3, +2, +1 and 0. Where PBEsol left other forms near the best there, the lowest few were relaxed in r²SCAN too. Last, six in PBEsol began from the best structure of a nearby charge. That stage found no clearly lower state that is counted. Since the first supercell's size can decide between close structures, one more of them, at a charge of +4, was relaxed in r²SCAN in a larger one too. For the charge +4 such a structure lies 0.50 eV (19% of HSE06's gap) below the earlier choice there, and 0.05 eV above it in the first supercell. It takes that one's place in both cells. A structure that was replaced didn't go on to the hybrids, in which it could be the lower.", "No charge more positive than +4 was calculated, though it may reach one, so a level may be missing, and the formation energy too high.", "Only its likeliest places and some random ones were calculated, so a lower one may have been missed.", "A guest that takes a host atom's site, and leaves that atom between the others, can count as this defect too, but the search often misses such forms. The values aren't compared with those of the two as separate defects, which may cost less.", "Only the nearest neighbours are listed, so longer bonds may be left out.", "Every value leaves out spin–orbit coupling, which in r²SCAN hardly changes the host's gap.", "The host was relaxed with its symmetry kept. On a coarser k-mesh that both codes took, VASP's gap with the supercell's PAW files differs from our DFT code's in HSE06 by +0.003 eV (+0.1%), and in DD-RSH-CAM by −0.003 eV (−0.1%).", "DD-RSH-CAM's share of exact exchange comes from the electronic permittivity in r²SCAN, and wasn't made self-consistent. Fitted to the screening in the random-phase approximation on r²SCAN's bands, its inverse range is 1.40 Å⁻¹.", "The search can still miss a lower structure. In 91 settled defects of a random sample, twelve further random starting structures at each charge that they held lowered the least energy at some Fermi level by over 0.1 eV in 11, in r²SCAN's first supercell. The median of those falls was 0.4 eV (17% of the gap), and the largest 1.9 eV. Counting unstable charges too, 27 of 424 states fell by over 0.1 eV. This record's values include no such further random structures.", "To scale any error here, 0.1 eV is 3.8% of this crystal's gap in HSE06. The tests and other runs of ours that the methods' notes cite mostly used earlier builds of the programs."], "on r²SCAN": ["Aligned by the mean electrostatic potential, HSE06's valence-band top lies 0.75 eV below r²SCAN's, and its conduction-band bottom 0.19 eV above r²SCAN's, whose gap is 1.66 eV with the supercell's settings. Unless it is said below, a deep level stays put while those edges move, so its depth changes by that edge's shift.", "With r²SCAN, VASP also relaxed the states that are stable or nearly so in a larger supercell, of 160 atoms whose images lie 14.4 Å apart, and corrected them likewise. That changed their energies by −0.43 eV at +4, −0.22 eV at +3, −0.03 eV at +2, −0.04 eV at +1 and −0.02 eV at 0. The results include those changes, while the structures and the relaxation that follows a capture are the first cell's. Any other charge takes the change of the nearest one that was repeated, or of that one's earlier structure where the larger cell chose another. Counting from the valence-band top, and with the structures that the larger cell chose, the first cell alone gave (+4/+3) at 0.46 eV; (+3/+2) at 0.80 eV; (+2/+1) at 2.03 eV; (+1/0) at 2.51 eV. A still larger cell might move (+4/+3) and (+3/+2) by up to as much again, either way.", "At a charge of +2, with two unpaired electrons and 58% of the atoms' spin on one Pd, it has 6 O at 2.22 to 2.34 Å and 4 In at 2.63 to 2.66 Å. At a charge of +1, with one unpaired electron and 64% of the atoms' spin on one Pd, it has 6 O at 2.22 to 2.56 Å and 4 In at 2.55 to 2.67 Å. At a charge of +3, with one unpaired electron and 53% of the atoms' spin on one Pd, it has 6 O at 2.06 to 2.41 Å. At a charge of +4, it has 6 O at 2.05 to 2.13 Å. At a charge of 0, it has 3 O at 2.04 to 2.32 Å and 1 In at 2.43 Å.", "At a charge of +3 the defect can capture an electron from the conduction-band bottom, which frees 1.61 eV. The atoms then move, by 2.3 amu^½ Å in mass-weighted distance, and give 1.08 eV to phonons, so the emission peaks at 0.53 eV. Of that relaxation, 0.23 eV is the correction for the cell's size, mostly for the ions' polarisation beyond it. The motion and its forces are only those within the cell. By the forces that set off that motion, the phonons' mean energy is 56 meV, and so the Huang–Rhys factor is 19. That makes the band 0.58 eV wide at half its height in the cold, and 0.65 eV at 300 K. The two states' parabolas cross 0.06 eV up, which is the classical barrier to capture without light. Any error in HSE06's gap passes into these energies. Stiff modes rule the phonons' mean energy, so the Huang–Rhys factor is a lower bound. This isn't the light of a transition within Pd's own d or f shells, which wasn't calculated. By these energies so much of what the capture frees goes to phonons that it would hardly give light, so its peak and width are only for information. In our tests of an earlier version of this method in GaN, emission peaks were 0.15 to 0.9 eV too low, or 4 to 26% of its gap.", "Where Pd has a partly filled d or f shell, its levels are less sure, since r²SCAN misplaces such a shell. No run was made at a negative charge, since the search stops where PBEsol shows no level of the defect's own for more electrons, so such a state isn't ruled out.", "With the Fermi level less than 0.58 eV above the valence-band top its energy is below zero, so it would form until it had pushed the Fermi level back.", "The size correction reaches 3.4 eV in the first supercell, so the energy at a charge of +4 and +3 is less sure. The level (+4/+3) lies inside r²SCAN's own valence band, and would leave the gap if it moved with that edge to HSE06's. HSE06 often makes so wide a gap too narrow, by a few tenths of an eV or, in the widest, by over 2 eV, so levels may lie further from one edge or both than is given, and one just inside the true gap may be missed. The edges' error also passes into the formation energies of charged states, and of those with a shallow or localised carrier.", "The chemical potentials rest on energies at 0 K in r²SCAN, by our DFT code, of the elements, the host and any competing phases, each relaxed within its symmetry and searched for lower magnetic states in small cells. Those phases were picked from lists of known and predicted crystals by earlier calculations and learned potentials' estimates, so one may have been missed. Unmeasured cells that seem to be only the host with a little of the guest weren't counted."], "on HSE06": ["Our DFT code then relaxed the perfect cell and five of the defect's structures in HSE06, on the same lattice. The perfect cell's atoms hardly moved. The valence-band top and the gap of 2.61 eV are HSE06's by our DFT code for the crystal's own cell, whose atoms were relaxed likewise, but on a k-mesh and with its symmetry kept. That hardly changed the gap.", "At each structure's end our DFT code searched for a lower electronic state, with the net spin free. The atoms were held in that search, so it can miss a state that is lower only once they have moved. For the states that count it found none more than 0.03 eV lower.", "With r²SCAN, VASP also relaxed the states that are stable or nearly so in a larger supercell, of 160 atoms whose images lie 14.4 Å apart, and corrected them likewise. That changed their energies by −0.43 eV at +4, −0.22 eV at +3, −0.03 eV at +2, −0.04 eV at +1 and −0.02 eV at 0. HSE06 wasn't run in that cell, and its energies at those charges are given the same changes. A still larger cell might move a level by up to as much again, either way. Any other charge takes the change of the nearest one that was repeated, or of that one's earlier structure where the larger cell chose another.", "As the Fermi level rises through the gap, the defect's charge goes from +4 to +3, then +2, then +1, then 0. (+4/+3) lies 0.57 eV above the valence-band top and 2.03 eV below the conduction-band bottom. (+3/+2) lies 0.85 eV above the valence-band top and 1.75 eV below the conduction-band bottom. (+2/+1) lies 1.79 eV above the valence-band top and 0.82 eV below the conduction-band bottom. (+1/0) lies 2.53 eV above the valence-band top and 0.08 eV below the conduction-band bottom. No negative state was found to be stable in the gap.", "Counting from the valence-band top, the study from r²SCAN's energies, in the same gap, has (+4/+3) at 0.67 eV; (+3/+2) at 0.99 eV; (+2/+1) at 2.01 eV; (+1/0) at 2.54 eV.", "At a charge of +2, with two unpaired electrons and 59% of the atoms' spin on one Pd, it has 6 O at 2.21 to 2.33 Å and 4 In at 2.62 to 2.66 Å. At a charge of +3, with one unpaired electron and 52% of the atoms' spin on one Pd, it has 6 O at 2.03 to 2.41 Å. At a charge of +1, with one unpaired electron and 66% of the atoms' spin on one Pd, it has 6 O at 2.22 to 2.55 Å and 4 In at 2.55 to 2.67 Å. At a charge of +4, it has 6 O at 2.01 to 2.09 Å. At a charge of 0, it has 3 O at 2.04 to 2.33 Å and 1 In at 2.40 Å.", "The defect's own relaxation in HSE06 gained 0.09 eV at +4, 0.05 eV at +3, 0.02 eV at +2, 0.02 eV at +1 and 0.03 eV at 0.", "At a charge of +3 the defect can capture an electron from the conduction-band bottom, which frees 1.75 eV. The atoms then move, by 2.5 amu^½ Å in mass-weighted distance, and give 1.23 eV to phonons, so the emission peaks at 0.53 eV. Of that relaxation, 0.20 eV is the correction for the cell's size, mostly for the ions' polarisation beyond it. The motion and its forces are only those within the cell. By the forces that set off that motion, the phonons' mean energy is 60 meV, and so the Huang–Rhys factor is 20. That makes the band 0.64 eV wide at half its height in the cold, and 0.70 eV at 300 K. The two states' parabolas cross 0.06 eV up, which is the classical barrier to capture without light. Any error in HSE06's gap passes into these energies. Stiff modes rule the phonons' mean energy, so the Huang–Rhys factor is a lower bound. This isn't the light of a transition within Pd's own d or f shells, which wasn't calculated. By these energies so much of what the capture frees goes to phonons that it would hardly give light, so its peak and width are only for information. This hybrid's light, as it's calculated here, wasn't checked against measurement.", "Where Pd has a partly filled d or f shell, its levels are less sure, since its starting structures and spins come from semilocal functionals, and a hybrid too can misplace such a shell. No run was made at a negative charge, since the search stops where PBEsol shows no level of the defect's own for more electrons, so such a state isn't ruled out.", "HSE06 often makes so wide a gap too narrow, by a few tenths of an eV or, in the widest, by over 2 eV, so levels may lie further from one edge or both than is given, and one just inside the true gap may be missed."], "on DD-RSH-CAM": ["Our DFT code then relaxed the perfect cell and five of the defect's structures in DD-RSH-CAM, on the same lattice. The perfect cell's atoms moved by up to 0.01 Å, which gained 0.03 eV, and the defect's structures were given the same moves beforehand. The valence-band top and the gap of 3.68 eV are DD-RSH-CAM's by our DFT code for the crystal's own cell, whose atoms were relaxed likewise, but on a k-mesh and with its symmetry kept. That hardly changed the gap. DD-RSH-CAM's share of exact exchange falls from 100% at short range to 23% at long range, which is the inverse of the crystal's electronic permittivity, and is half way between at 0.3 Å.", "At each structure's end our DFT code searched for a lower electronic state, with the net spin free. The atoms were held in that search, so it can miss a state that is lower only once they have moved. For the states that count it found none more than 0.03 eV lower.", "With r²SCAN, VASP also relaxed the states that are stable or nearly so in a larger supercell, of 160 atoms whose images lie 14.4 Å apart, and corrected them likewise. That changed their energies by −0.43 eV at +4, −0.22 eV at +3, −0.03 eV at +2, −0.04 eV at +1 and −0.02 eV at 0. DD-RSH-CAM wasn't run in that cell, and its energies at those charges are given the same changes. A still larger cell might move a level by up to as much again, either way. Any other charge takes the change of the nearest one that was repeated, or of that one's earlier structure where the larger cell chose another.", "As the Fermi level rises through the gap, the defect's charge goes from +4 to +3, then +2, then +1, then 0. (+4/+3) lies 1.19 eV above the valence-band top and 2.48 eV below the conduction-band bottom. (+3/+2) lies 1.33 eV above the valence-band top and 2.34 eV below the conduction-band bottom. (+2/+1) lies 2.62 eV above the valence-band top and 1.06 eV below the conduction-band bottom. (+1/0) lies 3.57 eV above the valence-band top and 0.10 eV below the conduction-band bottom. No negative state was found to be stable in the gap.", "Counting from the valence-band top, the study from r²SCAN's energies, in HSE06's gap of 2.6 eV, has (+4/+3) at 0.67 eV; (+3/+2) at 0.99 eV; (+2/+1) at 2.01 eV; (+1/0) at 2.54 eV. That puts (+4/+3) 1.93 eV, (+3/+2) 1.61 eV, (+2/+1) 0.59 eV and (+1/0) 0.07 eV below HSE06's conduction-band bottom.", "At a charge of +2, with two unpaired electrons and 63% of the atoms' spin on one Pd, it has 6 O at 2.20 to 2.33 Å and 4 In at 2.63 to 2.66 Å. At a charge of +3, with one unpaired electron and 57% of the atoms' spin on one Pd, it has 6 O at 2.01 to 2.41 Å. At a charge of +1, with one unpaired electron and 69% of the atoms' spin on one Pd, it has 6 O at 2.22 to 2.54 Å and 4 In at 2.55 to 2.66 Å. At a charge of +4, it has 6 O at 1.99 to 2.06 Å. At a charge of 0, it has 3 O at 2.04 to 2.34 Å and 1 In at 2.40 Å.", "The defect's own relaxation in DD-RSH-CAM gained 0.25 eV at +4, 0.14 eV at +3, 0.04 eV at +2, 0.04 eV at +1 and 0.06 eV at 0.", "At a charge of +3 the defect can capture an electron from the conduction-band bottom, which frees 2.34 eV. The atoms then move, by 2.6 amu^½ Å in mass-weighted distance, and give 1.42 eV to phonons, so the emission peaks at 0.92 eV. Of that relaxation, 0.19 eV is the correction for the cell's size, mostly for the ions' polarisation beyond it. The motion and its forces are only those within the cell. By the forces that set off that motion, the phonons' mean energy is 63 meV, and so the Huang–Rhys factor is 23. That makes the band 0.71 eV wide at half its height in the cold, and 0.77 eV at 300 K. The two states' parabolas cross 0.15 eV up, which is the classical barrier to capture without light. Any error in DD-RSH-CAM's gap passes into these energies. Stiff modes rule the phonons' mean energy, so the Huang–Rhys factor is a lower bound. This isn't the light of a transition within Pd's own d or f shells, which wasn't calculated. This hybrid's light, as it's calculated here, wasn't checked against measurement.", "Where Pd has a partly filled d or f shell, its levels are less sure, since its starting structures and spins come from semilocal functionals, and a hybrid too can misplace such a shell. No run was made at a negative charge, since the search stops where PBEsol shows no level of the defect's own for more electrons, so such a state isn't ruled out.", "The charge +3 is stable by only 0.07 eV, which is within this method's error, so it may not be stable at all. In our tests on oxides of Zn, Cd or main-group metals, DD-RSH-CAM's gap was usually wider than the measured one, in nine of them by 0.7 eV on average. So this gap may be too wide, and levels may lie nearer one edge or both than is given."]}, "run_times": ["HSE06 single point, with a search for lower states, in our DFT code (80 atoms): 14 s on one H100.", "HSE06 relaxation, with a search for lower states, in our DFT code, 5 runs (80 to 81 atoms): 13 to 32 s each on one H200.", "HSE06 band edges of the host in our DFT code (40 atoms): 54 s on 16 vCPUs (AMD EPYC).", "HSE06 relaxation of the host's own cell in our DFT code (40 atoms): 105 s on 8 vCPUs (AMD EPYC).", "HSE06 band edges of the host in our DFT code (40 atoms): 225 s on 8 vCPUs (Intel Xeon).", "HSE06 relaxation, with a search for lower states, in our DFT code (81 atoms): 464 s on 8 vCPUs (AMD EPYC).", "DD-RSH-CAM single point, with a search for lower states, in our DFT code (80 atoms): 454 s on 8 vCPUs (AMD EPYC).", "DD-RSH-CAM relaxation, with a search for lower states, in our DFT code, 2 runs (80 to 81 atoms): 398 to 984 s each on 8 vCPUs (AMD EPYC).", "DD-RSH-CAM band edges of the host in our DFT code (40 atoms): 102 s on 16 vCPUs (AMD EPYC).", "DD-RSH-CAM relaxation of the host's own cell in our DFT code (40 atoms): 226 s on 8 vCPUs (Intel Xeon).", "DD-RSH-CAM band edges of the host in our DFT code (40 atoms): 318 s on 8 vCPUs (AMD EPYC).", "DD-RSH-CAM relaxation, with a search for lower states, in our DFT code, 2 runs (81 atoms): 34 to 41 s each on one H100.", "DD-RSH-CAM relaxation, with a search for lower states, in our DFT code, 2 runs (81 atoms): 42 to 48 s each on one H200.", "HSE06 single point, with a search for lower states, in our DFT code (81 atoms): 22 s on one H200.", "DD-RSH-CAM single point, with a search for lower states, in our DFT code (81 atoms): 31 s on one H200.", "HSE06 single point of a reference in our DFT code (1 atoms): 21 s on 8 vCPUs (AMD EPYC).", "r²SCAN single point, with a search for lower states, in our DFT code, 6 runs (80 to 81 atoms): 42 to 76 s each on 8 vCPUs (AMD EPYC).", "r²SCAN single point of a reference in our DFT code (1 atoms): 3 s on 8 vCPUs (AMD EPYC).", "G₀W₀ of the host in our DFT code (40 atoms): 22 s on 16 vCPUs (AMD EPYC).", "G₀W₀ of a doped supercell in our DFT code, 2 runs (81 atoms): 243 to 245 s each on 16 vCPUs (AMD EPYC, Intel Xeon)."]}